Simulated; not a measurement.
{"formula": "CaRhSb2", "space_group": "P4/nmm", "property": "relaxed structure and formation energy", "method": {"name": "r²SCAN", "program": "dft", "known_error": "On compounds other than oxides and halides in our tests, it missed measured formation enthalpies by 0.06 eV per atom and volumes by 1.6% on average. Its competing phases and elements may have used any of our builds. Put on one zero, their energies agreed within 0.13 meV per atom in nine of ten, but about one magnetic run in fifty ended in another state."}, "notes": ["A learned potential took the relaxation's first steps, and DFT finished it. No distortion of lower symmetry was looked for, except any that an order of spins or orbitals brings, so the crystal may be unstable against one.", "The values with spin–orbit coupling rest on a further run, with no atom moved and the spins started along c. All the others leave it out.", "The hull is built from a list of measured and predicted phases of these elements, in the same method. Most of those were relaxed by a learned potential and then loosely by DFT, which in a few left the potential's cell as it was.", "In our tests the cohesive energies of 22 transition metals missed by 0.4 eV per atom on average, and a compound carries its elements' errors in proportion.", "The states at the Fermi level are averaged over about 0.1 eV.", "A label such as Sb1 counts that element's sites, in the structure's order.", "The formation energy is relative to fcc Ca, fcc Rh and rhombohedral Sb.", "Our list of phases has no other structure of this formula, so none was compared."], "caution": "Some of these results are doubtful; see the notes after them.", "structure": {"origin_choice": 2, "cell": {"a": 4.361, "c": 10.179}, "sites": [["Ca", "2c", 0.25, 0.25, 0.2534], ["Rh", "2a", 0.75, 0.25, 0], ["Sb", "2b", 0.75, 0.25, 0.5], ["Sb", "2c", 0.25, 0.25, 0.8578]], "relaxed_in": "r²SCAN", "before_relaxation": {"source": "a calculated one from the Alexandria database", "space_group": "P4/nmm", "origin_choice": 2, "cell": {"a": 4.399, "c": 9.999}, "sites": [["Ca", "2c", 0.25, 0.25, 0.2531], ["Rh", "2a", 0.75, 0.25, 0], ["Sb", "2b", 0.75, 0.25, 0.5], ["Sb", "2c", 0.25, 0.25, 0.8521]]}}, "values": {"formation_energy_eV_per_atom": -0.752, "energy_above_hull_meV_per_atom": 71, "cohesive_energy_eV_per_atom": 3.91, "band_gap_eV": 0.0, "states_at_fermi_level_per_eV_per_atom": 0.56, "unenhanced_sommerfeld_coefficient_mJ_per_K2_per_mol_of_atoms": 1.33, "density_g_per_cm3": 6.63, "volume_Å3_per_atom": 24.2, "magnetic_order": "ferromagnetic", "kind_of_order_is_decided_in_this_method": false, "net_moment_μB_per_formula_unit": 0.28, "formation_energy_with_spin_orbit_eV_per_atom": -0.75, "band_gap_with_spin_orbit_eV": 0.0, "states_at_fermi_level_with_spin_orbit_per_eV_per_atom": 0.58, "dimensions_of_bonding": 3, "is_polar": false, "nearest_neighbours_Å": {"Rh–Sb": 2.62, "Sb–Sb": 3.08, "Ca–Sb": 3.28}, "neighbours": {"Ca": "8 Sb (4 at 3.28 and 4 at 3.32 Å) and 4 Rh at 3.38 Å", "Rh": "4 Sb at 2.62 Å, 4 Rh at 3.08 Å and 4 Ca at 3.38 Å", "Sb1": "4 Sb at 3.08 Å and 4 Ca at 3.32 Å", "Sb2": "4 Rh at 2.62 Å and 4 Ca at 3.28 Å"}, "lowest_mixture_of_other_formulas": [{"formula": "RhSb2", "space_group": "P2_1/c", "share_of_atoms": 0.375, "formation_energy_eV_per_atom": -0.505, "structure_is_from": "the Materials Project"}, {"formula": "Ca5Sb4", "space_group": "Cmce", "share_of_atoms": 0.321, "formation_energy_eV_per_atom": -1.189, "structure_is_by_analogy": true}, {"formula": "Ca4Rh7Sb6", "space_group": "Im-3m", "share_of_atoms": 0.304, "formation_energy_eV_per_atom": -0.829, "structure_is_from": "Alexandria"}], "energy_above_that_mixture_meV_per_atom": 71}, "notes_on_the_results": {"notes": ["The magnetic order is undecided, since the lowest states are too close to rank with confidence. DFT often gives a metal weak moments that the real one lacks, so this one's may not be real."]}, "run_times": {"relaxation_and_ground_state": ["The learned potential PET-MAD, first guess at the structure, which DFT may not use (8 atoms): 9 s on 4 vCPUs (AMD EPYC).", "r²SCAN single point, 11 runs: from 10 s (8 atoms, 192 k-points, light settings) to 41 s (8 atoms, 486 k-points, spin-polarised) on 4 vCPUs (AMD EPYC), summing to 3.9 min.", "r²SCAN single point, 5 runs (16 atoms, spin-polarised): from 10 s (100 k-points, light settings) to 19 s (256 k-points) on 16 vCPUs (AMD EPYC), summing to 74 s.", "r²SCAN relaxation, 3 runs (spin-polarised, 6 steps): from 14 s (8 atoms, 196 k-points) to 43 s (16 atoms, 256 k-points) on 16 vCPUs (AMD EPYC), summing to 83 s.", "r²SCAN single point with band energies (8 atoms, 512 k-points, bands at 126 k-points, spin-polarised): 23 s on 16 vCPUs (AMD EPYC).", "r²SCAN single point with density of states (8 atoms, 147 k-points, 1,176-point k-mesh for the density of states, spin-polarised): 12 s on 16 vCPUs (AMD EPYC).", "r²SCAN+SOC single point with density of states (8 atoms, 147 k-points, 1,176-point k-mesh for the density of states): 33 s on 16 vCPUs (AMD EPYC).", "Together these used 76 vCPU-minutes."]}}